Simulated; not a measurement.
{"formula": "DyNi2Ge2", "space_group": "I4/mmm", "property": "relaxed structure and formation energy", "method": {"name": "r²SCAN", "program": "our DFT code", "known_error": "On compounds of trivalent lanthanides with 4f in the core in our tests, it missed measured volumes by 1.5% and five formation enthalpies by 0.1 eV per atom on average. Its competing phases and elements may have used one too. Put on one zero, their energies agreed within 0.13 meV per atom in nine of ten, but about one magnetic run in fifty ended in another state."}, "notes": ["A learned potential took the relaxation's first steps, and DFT finished it. No distortion of lower symmetry was looked for, except any that an order of spins or orbitals brings, so the crystal may be unstable against one.", "The hull is built from a list of measured and predicted phases of these elements, in the same method. Most of those were relaxed by a learned potential and then loosely by DFT, which in a few left the potential's cell as it was.", "The states at the Fermi level are averaged over about 0.1 eV.", "The formation energy is relative to hcp Dy (taken without spin, though weak 5d moments would lower it by about 20 meV per atom), ferromagnetic fcc Ni and diamond Ge.", "Dy is calculated as trivalent, with its 4f electrons held in the core, so their moment and levels are left out. Its PAW file is pslibrary's, regenerated with an added f projector that was set by agreement with VASP.", "Holding 4f in the core leaves false steps in formation energy from one lanthanide to the next. The energy above the hull mostly cancels these steps. A frozen 4f shell overstates the lanthanides' contraction. In our r²SCAN tests against measured cells, insulators' volumes were typically 2% too large with Pr or Nd and 1 to 2% too small with Dy to Tm, against 0.5% too large with Y, La or Lu."], "caution": "Some of these results are doubtful; see the notes after them.", "structure": {"cell": {"a": 4.035, "c": 9.709}, "sites": [["Dy", "2a", 0, 0, 0], ["Ni", "4d", 0, 0.5, 0.25], ["Ge", "4e", 0, 0, 0.3707]], "relaxed_in": "r²SCAN", "before_relaxation": {"source": "a calculated one from the Materials Project", "space_group": "I4/mmm", "cell": {"a": 4.036, "c": 9.688}, "sites": [["Dy", "2a", 0, 0, 0], ["Ni", "4d", 0, 0.5, 0.25], ["Ge", "4e", 0, 0, 0.3712]]}}, "values": {"formation_energy_eV_per_atom": -0.723, "energy_above_hull_meV_per_atom": 0, "band_gap_eV": 0.0, "states_at_fermi_level_per_eV_per_atom": 0.61, "unenhanced_sommerfeld_coefficient_mJ_per_K2_per_mol_of_atoms": 1.44, "density_g_per_cm3": 8.93, "volume_Å3_per_atom": 15.81, "magnetic_order_without_4f_moments": "none", "dimensions_of_bonding": 3, "is_polar": false, "nearest_neighbours_Å": {"Ni–Ge": 2.33, "Dy–Ge": 3.12}, "neighbours": {"Dy": "8 Ge at 3.12 Å and 8 Ni at 3.16 Å [2 more Ge at 3.60 Å]", "Ni": "4 Ge at 2.33 Å, 4 Ni at 2.85 Å and 4 Dy at 3.16 Å", "Ge": "4 Ni at 2.33 Å, 1 Ge at 2.51 Å and 4 Dy at 3.12 Å [1 more Dy at 3.60 Å]"}, "lowest_mixture_of_other_formulas": [{"formula": "DyNi3Ge2", "space_group": "C2/m", "share_of_atoms": 0.6, "formation_energy_eV_per_atom": -0.631, "structure_is_from": "Alexandria"}, {"formula": "DyNiGe2", "space_group": "Cmcm", "share_of_atoms": 0.4, "formation_energy_eV_per_atom": -0.752, "structure_is_from": "the Materials Project"}], "energy_above_that_mixture_meV_per_atom": -44}, "repeats": [{"of": "relaxation and ground state", "report": ["VASP relaxed DyNi₂Ge₂ again in r²SCAN, from our DFT code's structure but with its own starting spins, with VASP's own PAW files and energies of the elements. Our DFT code's values are in brackets.", "It has space group I4/mmm, with a = 4.045 Å (4.035 Å), c = 9.673 Å (9.709 Å), and no atom shifted by more than 0.004 Å within the cell.", "Formation energy: −0.721 eV per atom (−0.723).", "Volume: 15.83 Å³ per atom (15.81).", "Gap: 0.00 eV (0.00).", "VASP holds the 4f electrons of Dy in the core too. The f projector that our DFT code uses there was set by agreement with VASP, so this repeat isn't wholly independent."], "run_times": {"this_calculation": ["The learned potential PET-OMat, finite-difference Hessian to precondition DFT's relaxation, 3 runs (5 atoms): 8 to 14 s each on 4 vCPUs, summing to 34 s."]}}], "notes_on_the_results": {"notes": ["Another structure of this formula, one built by analogy with a form of DyPt₂Ge₂, in space group P4/nmm, lies 5 meV per atom above the crystal, which counts as a tie, and has nearly the same volume.", "The relaxed crystal is itself among the listed phases, one from the Materials Project, and the Materials Project or the COD lists a sample in its space group.", "No lower state came from starting with parallel or opposed spins. The first, coarse run had moments, which died in the relaxation."]}, "run_times": {"relaxation_and_ground_state": ["The learned potential PET-OMat, first guess at the structure, which DFT may not use (5 atoms): 8 s on 4 vCPUs (AMD EPYC).", "Our DFT code, r²SCAN single point, 13 runs: from 6 s (5 atoms, 432 k-points, light settings) to 22 s (10 atoms, 216 k-points, spin-polarised, light settings) on 4 vCPUs (AMD EPYC), summing to 2.5 min.", "Our DFT code, r²SCAN relaxation, 3 runs (5 atoms): from 13 s to 14 s (both of those: 512 k-points, spin-polarised, 5 steps) on 4 vCPUs (AMD EPYC), summing to 40 s.", "Our DFT code, r²SCAN single point with band energies (5 atoms, 576 k-points, bands at 284 k-points): 17 s on 4 vCPUs (AMD EPYC).", "Together these used 14 vCPU-minutes."]}}